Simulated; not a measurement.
{"formula": "Rh5Zn2InB2", "space_group": "P4/mbm", "property": "relaxed structure and formation energy", "method": {"name": "r²SCAN", "program": "dft", "known_error": "On alloys and other crystals with few anions or none in our tests, it missed measured formation enthalpies by 0.05 eV per atom and volumes by 1.5% on average. Its competing phases and elements may have used any of our builds. Put on one zero, their energies agreed within 0.13 meV per atom in nine of ten, but about one magnetic run in fifty ended in another state."}, "notes": ["A learned potential took the relaxation's first steps, and DFT finished it. No distortion of lower symmetry was looked for, except any that an order of spins or orbitals brings, so the crystal may be unstable against one.", "The hull is built from a list of measured and predicted phases of these elements, in the same method. Most of those were relaxed by a learned potential and then loosely by DFT, which in a few left the potential's cell as it was.", "In our tests the cohesive energies of 22 transition metals missed by 0.4 eV per atom on average, and a compound carries its elements' errors in proportion.", "The states at the Fermi level are averaged over about 0.1 eV.", "A label such as Rh1 counts that element's sites, in the structure's order.", "Our list of phases has no other structure of this formula, so none was compared."], "values": {"formation_energy_eV_per_atom": -0.404, "energy_above_hull_meV_per_atom": 83, "cohesive_energy_eV_per_atom": 4.9, "band_gap_eV": 0.0, "states_at_fermi_level_per_eV_per_atom": 0.26, "unenhanced_sommerfeld_coefficient_mJ_per_K2_per_mol_of_atoms": 0.62, "density_g_per_cm3": 9.9, "volume_Å3_per_atom": 13.11, "magnetic_order": "none", "dimensions_of_bonding": 3, "is_polar": false, "nearest_neighbours_Å": {"Rh–B": 2.11, "Rh–In": 2.66, "Zn–B": 2.67}, "neighbours": {"Rh1": "4 B at 2.21 Å, 6 Rh (4 at 2.72 and 2 at 2.91 Å) and 4 Zn at 2.80 Å", "Rh2": "2 B at 2.11 Å (87° apart), 2 In at 2.66 Å, 4 Rh (1 at 2.72, 1 at 2.74 and 2 at 2.91 Å) and 4 Zn (2 at 2.81 and 2 at 2.95 Å)", "Zn": "3 B (1 at 2.67 and 2 at 2.91 Å), 10 Rh (2 at 2.80, 4 at 2.81 and 4 at 2.95 Å) and 2 Zn at 2.91 Å", "In": "8 Rh at 2.66 Å and 2 In at 2.91 Å", "B": "6 Rh (4 at 2.11 and 2 at 2.21 Å) and 3 Zn (1 at 2.67 and 2 at 2.91 Å)"}, "shortest_distances_of_other_pairs_Å": {"Zn–In": 3.49}, "lowest_mixture_of_other_formulas": [{"formula": "Rh2ZnB", "space_group": "Cmcm", "share_of_atoms": 0.8, "formation_energy_eV_per_atom": -0.48, "structure_is_from": "OQMD"}, {"formula": "RhIn", "space_group": "Pm-3m", "share_of_atoms": 0.2, "formation_energy_eV_per_atom": -0.515, "structure_is_from": "the Materials Project"}], "energy_above_that_mixture_meV_per_atom": 83}, "structure": {"cell": {"a": 9.497, "c": 2.908}, "sites": [["Rh", "2c", 0, 0.5, 0.5], ["Rh", "8j", 0.0732, 0.2231, 0.5], ["Zn", "4g", 0.1778, 0.6778, 0], ["In", "2a", 0, 0, 0], ["B", "4g", 0.3762, 0.8762, 0]], "relaxed_in": "r²SCAN", "before_relaxation": {"source": "a calculated one from the Alexandria database", "space_group": "P4/mbm", "cell": {"a": 9.612, "c": 2.925}, "sites": [["Rh", "2c", 0, 0.5, 0.5], ["Rh", "8j", 0.0717, 0.2241, 0.5], ["Zn", "4g", 0.1777, 0.6777, 0], ["In", "2a", 0, 0, 0], ["B", "4g", 0.3759, 0.8759, 0]]}}, "notes_on_the_results": {"notes": ["The formation energy is relative to fcc Rh, hcp Zn, tetragonal In and α-rhombohedral B.", "No lower state came from starting with parallel spins.", "Its electrons could fill whole bands, but these overlap the next by at least 1.38 eV."]}, "run_times": {"relaxation_and_ground_state": ["The learned potential PET-MAD, first guess at the structure, which DFT may not use (20 atoms): 11 s on 4 vCPUs (Intel Xeon).", "r²SCAN single point, 4 runs (20 atoms): from 16 s (126 k-points, light settings) to 35 s (126 k-points, spin-polarised, light settings) on 4 vCPUs (Intel Xeon), summing to 1.8 min.", "r²SCAN single point (20 atoms, 324 k-points): 10 s on 16 vCPUs (Intel Xeon).", "r²SCAN relaxation (20 atoms, 144 k-points, 5 steps): 19 s on 16 vCPUs (Intel Xeon).", "r²SCAN single point with band energies (20 atoms, 162 k-points, bands at 114 k-points): 21 s on 16 vCPUs (Intel Xeon).", "Together these used 21 vCPU-minutes."]}}